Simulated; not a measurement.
{"formula": "AgCuCrF6", "space_group": "C2/c", "property": "phonon spectrum", "method": {"name": "harmonic phonons by finite displacements in r²SCAN+U", "program": "The DFT code for the forces and phonopy 4.13 for the interpolation, with our own scripts for the force constants and sums", "known_error": "In our tests of r²SCAN on magnetic insulators, mostly with a U, the highest optical frequency at Γ, without any longitudinal shift, was typically 1% from the measured one and at worst 35% (17 crystals), and the entropy, which lacks the spins' part, up to 22% too low (4)."}, "notes": ["The force constants are from frozen waves at 6 distinct wavevectors, on a superlattice that is at least 10 Å across.", "The LO–TO splitting is from Born charges and ε∞ found by perturbation theory with PBEsol+U, on the crystal as relaxed in PBEsol+U, with a U of 2.8 eV on Cr and 7 eV on Cu, so the longitudinal modes and the highest frequency are less sure than the rest.", "The optical frequencies at Γ are without the shift of the longitudinal modes.", "The sums over the modes are given whether or not the crystal survives to each temperature, and leave out anharmonicity, thermal expansion and the spins' part.", "An instability between the calculated wavevectors could be missed, as could a weak one to a uniform strain.", "The Debye temperature is that of a Debye spectrum with the same mean frequency, and can lie far from the usual one, which rests on the sound waves.", "The dispersion's lines are in the reciprocal axes of the conventional cell, and run from Γ up to the wave that doubles the primitive cell. A point with * is interpolated, which is least sure for the lowest branches, and can make a real mode imaginary. At ζ = 0 the longitudinal modes have their shift for that direction.", "Wavevectors q are in the reciprocal axes of the conventional cell. After ≡ comes the shortest equivalent one.", "The remaining notes are on the crystal's structure and ground state.", "r²SCAN+U can choose the wrong magnetic order, or give one to a crystal that really has none."], "caution": "The crystal's structure or ground state is in some doubt; see the notes after the results.", "values": {"has_imaginary_modes": false, "highest_frequency_cm-1": 596, "optical_frequencies_at_gamma_cm-1": [49, 51, 71, 71, 72, 80, 89, 96, 112, 114, 114, 137, 138, 146, 148, 182, 183, 192, 197, 208, 210, 213, 216, 236, 236, 253, 262, 262, 268, 276, 280, 310, 316, 402, 405, 407, 408, 422, 422, 424, 429, 432, 435, 476, 479, 486, 489, 537, 540, 546, 579], "highest_longitudinal_frequency_at_gamma_cm-1": 596, "frequencies_at_zone_boundary_cm-1": {"q = (0, 0, 1/2)": [29, 29, 30, 30, 49, 49, 83, 83, 86, 86, 102, 102, 115, 115, 138, 138, 147, 147, 185, 185, 195, 195, 210, 210, 215, 215, 236, 236, 257, 257, 265, 265, 278, 278, 314, 314, 404, 404, 407, 407, 422, 422, 428, 428, 434, 434, 481, 481, 488, 488, 543, 543, 580, 580], "q = (1, 0, 0) ≡ (0, 1, 0)": [33, 36, 54, 56, 71, 74, 83, 87, 87, 88, 91, 114, 130, 137, 139, 148, 154, 159, 162, 171, 187, 188, 198, 198, 203, 204, 223, 226, 233, 241, 273, 276, 279, 281, 328, 329, 405, 409, 411, 413, 428, 432, 434, 438, 448, 452, 473, 480, 500, 506, 530, 542, 563, 581], "q = (1/2, 1/2, 0)": [35, 43, 44, 55, 72, 73, 75, 81, 84, 86, 90, 115, 123, 134, 148, 154, 159, 167, 168, 175, 184, 190, 193, 199, 201, 213, 230, 235, 254, 260, 271, 275, 292, 299, 299, 305, 408, 409, 410, 411, 422, 424, 433, 440, 445, 445, 482, 488, 501, 509, 540, 545, 557, 568], "q = (1, 0, 1/2) ≡ (0, 1, 1/2)": [42, 42, 54, 54, 64, 64, 85, 85, 90, 90, 104, 104, 133, 133, 142, 142, 158, 158, 165, 165, 192, 192, 197, 197, 201, 201, 225, 225, 239, 239, 274, 274, 280, 280, 328, 328, 407, 407, 411, 411, 432, 432, 434, 434, 451, 451, 475, 475, 504, 504, 536, 536, 572, 572], "q = (1/2, 1/2, 1/2)": [43, 43, 50, 54, 60, 63, 76, 83, 84, 86, 104, 107, 128, 130, 150, 152, 161, 165, 169, 174, 183, 188, 195, 196, 207, 210, 229, 235, 257, 258, 272, 274, 294, 296, 301, 304, 408, 410, 410, 411, 424, 424, 428, 439, 446, 452, 484, 485, 498, 512, 532, 545, 564, 566]}, "dispersion_cm-1": {"(ζ, 0, 0)": {"ζ = 0": [0, 0, 0, 49, 51, 71, 71, 72, 84, 89, 98, 112, 114, 114, 138, 146, 148, 150, 183, 192, 197, 197, 208, 210, 213, 216, 236, 244, 253, 262, 262, 268, 276, 280, 310, 321, 402, 405, 408, 410, 422, 422, 424, 432, 435, 446, 479, 486, 489, 508, 540, 546, 562, 579], "ζ = 1/2*": [43, 52, 56, 67, 71, 71, 73, 76, 85, 87, 96, 103, 130, 132, 146, 146, 151, 155, 168, 171, 185, 188, 194, 196, 221, 222, 237, 240, 251, 253, 268, 268, 290, 292, 307, 309, 408, 410, 415, 416, 420, 421, 428, 429, 445, 447, 487, 495, 498, 503, 546, 550, 554, 559], "ζ = 1": [33, 36, 54, 56, 71, 74, 83, 87, 87, 88, 91, 114, 130, 137, 139, 148, 154, 159, 162, 171, 187, 188, 198, 198, 203, 204, 223, 226, 233, 241, 273, 276, 279, 281, 328, 329, 405, 409, 411, 413, 428, 432, 434, 438, 448, 452, 473, 480, 500, 506, 530, 542, 563, 581]}, "(0, ζ, 0)": {"ζ = 0": [0, 0, 0, 49, 51, 71, 71, 72, 80, 95, 96, 111, 114, 117, 137, 138, 147, 148, 182, 183, 197, 197, 208, 210, 213, 216, 236, 236, 253, 262, 263, 268, 276, 282, 310, 316, 402, 405, 407, 408, 422, 424, 428, 429, 432, 464, 476, 479, 486, 504, 537, 540, 579, 596], "ζ = 1/2*": [22, 38, 45, 55, 65, 74, 75, 78, 81, 95, 102, 111, 115, 125, 130, 141, 145, 153, 170, 177, 188, 198, 199, 207, 212, 216, 230, 235, 243, 254, 267, 271, 273, 275, 320, 324, 405, 406, 409, 409, 424, 429, 431, 433, 442, 459, 476, 486, 495, 504, 532, 552, 556, 589], "ζ = 1": [33, 36, 54, 56, 71, 74, 83, 87, 87, 88, 91, 114, 130, 137, 139, 148, 154, 159, 162, 171, 187, 188, 198, 198, 203, 204, 223, 226, 233, 241, 273, 276, 279, 281, 328, 329, 405, 409, 411, 413, 428, 432, 434, 438, 448, 452, 473, 480, 500, 506, 530, 542, 563, 581]}, "(0, 0, ζ)": {"ζ = 0": [0, 0, 0, 49, 51, 71, 71, 74, 88, 89, 97, 114, 114, 114, 138, 139, 146, 148, 183, 186, 192, 197, 208, 212, 213, 216, 236, 236, 253, 262, 262, 268, 276, 280, 310, 318, 402, 405, 408, 408, 422, 422, 424, 431, 432, 435, 479, 484, 486, 489, 540, 546, 579, 579], "ζ = 1/4*": [15, 15, 25, 42, 45, 65, 76, 79, 88, 89, 97, 109, 114, 116, 138, 139, 146, 148, 183, 185, 193, 196, 209, 211, 214, 215, 236, 236, 254, 260, 263, 267, 277, 279, 311, 317, 403, 405, 407, 408, 422, 422, 425, 430, 433, 434, 479, 483, 487, 489, 541, 545, 579, 579], "ζ = 1/2": [29, 29, 30, 30, 49, 49, 83, 83, 86, 86, 102, 102, 115, 115, 138, 138, 147, 147, 185, 185, 195, 195, 210, 210, 215, 215, 236, 236, 257, 257, 265, 265, 278, 278, 314, 314, 404, 404, 407, 407, 422, 422, 428, 428, 434, 434, 481, 481, 488, 488, 543, 543, 580, 580]}}, "density_of_states": {"bin_width_cm-1": 40, "percent_of_modes": [2, 12, 10, 9, 11, 9, 9, 5, 1, 0, 15, 4, 7, 5, 3]}, "mean_frequency_cm-1": 266, "mean_frequency_by_element_cm-1": {"Ag": 85, "Cu": 201, "Cr": 332, "F": 297}, "debye_temperature_of_the_mean_frequency_K": 511, "widest_gap_cm-1": 73, "branch_groups": [{"branches": 36, "range_cm-1": [0, 329], "kinetic_energy_percent": {"F": 61, "Ag": 17, "Cu": 14}}, {"branches": 10, "range_cm-1": [402, 464], "kinetic_energy_percent": {"F": 87}}, {"branches": 8, "range_cm-1": [473, 596], "kinetic_energy_percent": {"F": 67, "Cr": 31}}], "zero_point_energy_meV_per_atom": 49.5, "vibrational_free_energy_meV_per_atom": {"50 K": 49, "100 K": 46, "200 K": 31, "298 K": 8, "600 K": -103, "1000 K": -307}, "vibrational_entropy_J_per_K_mol_atoms": {"50 K": 3.2, "100 K": 8.8, "200 K": 18.9, "298 K": 26.7, "600 K": 42.6, "1000 K": 55.0}, "isochoric_heat_capacity_J_per_K_mol_atoms": {"50 K": 5.3, "100 K": 11.1, "200 K": 18.0, "298 K": 21.1, "600 K": 23.8, "1000 K": 24.5}, "isochoric_specific_heat_at_298_K_J_per_g_K": 0.563, "mean_on_site_force_constant_N_per_m": {"Ag": 57, "Cu": 216, "Cr": 444, "F": 123}, "rms_displacement_along_one_axis_at_298_K_Å": {"Ag": 0.128, "Cu": 0.118, "Cr": 0.109, "F": 0.143}, "rms_displacement_along_one_axis_at_0_K_Å": {"Ag": 0.047, "Cu": 0.047, "Cr": 0.044, "F": 0.068}, "rms_displacement_by_axis_at_298_K_Å": {"Ag": {"a": 0.138, "b": 0.132, "c": 0.113}, "Cu": {"a": 0.109, "b": 0.101, "c": 0.142}, "Cr": {"a": 0.101, "b": 0.097, "c": 0.127}, "F": {"a": 0.136, "b": 0.133, "c": 0.157}}}, "structure": {"cell": {"a": 5.418, "b": 8.833, "c": 10.276, "beta": 91.46}, "sites": [["Ag", "4a", 0, 0, 0], ["Cu", "4e", 0, 0.3308, 0.25], ["Cr", "4e", 0, 0.6667, 0.25], ["F", "8f", 0.1281, 0.4981, 0.3534], ["F", "8f", 0.1485, 0.1889, 0.8613], ["F", "8f", 0.1936, 0.1778, 0.342]], "relaxed_in": "r²SCAN+U (U = 1 eV on Cr)", "starting_structure": "a calculated one from the Alexandria database"}, "ground_state": {"method": "r²SCAN+U", "program": "dft", "energy_above_hull_meV_per_atom": 34, "magnetic_order": "antiferromagnetic"}, "notes_on_the_results": {"notes": ["The zone's boundary is listed only where a wave doubles the cell. The softest mode there has 37% of its kinetic energy on F, 25% on Ag, 21% on Cu and 17% on Cr.", "The forces are those of its calculated antiferromagnetic order at 0 K.", "The remaining notes are on the crystal's structure and ground state.", "The crystal's relaxation began in space group P-31c with 18 atoms in the primitive cell, and didn't keep that symmetry.", "The crystal has moments on Cu, which has no U, and in our tests on such compounds the gap in r²SCAN+U was typically a third of HSE06's."]}, "run_times": {"this_property": ["r²SCAN+U single point, 134 runs (spin-polarised): from 78 s (36 atoms, 120 k-points) to 6.8 min (72 atoms, 60 k-points) on 16 vCPUs (AMD EPYC), summing to 9.6 h.", "PBEsol+U single point, 4 runs (36 atoms, spin-polarised): from 15 s (24 k-points) to 39 s (90 k-points) on 16 vCPUs (AMD EPYC), summing to 1.8 min.", "PBEsol+U search for the lowest filling of the orbitals (36 atoms, 6 k-points, spin-polarised, light settings): 2.2 min on 4 vCPUs (AMD EPYC).", "PBEsol+U relaxation, 2 runs (36 atoms, spin-polarised): 29 s (24 k-points, 6 steps) and 30 s (54 k-points, 2 steps) on 16 vCPUs (AMD EPYC).", "PBEsol+U single point with band energies, 2 runs (36 atoms, 90 k-points, spin-polarised): 47 s (bands at 20 k-points) and 84 s (bands at 111 k-points) on 16 vCPUs (AMD EPYC).", "PBEsol+U DFPT permittivity and Born charges with their ground state (36 atoms, 54 k-points, further k-points of its own for the field's response, spin-polarised): 3.9 min on 16 vCPUs (AMD EPYC).", "phonopy, phonon spectrum and thermal properties from given force constants (18 atoms): 18 s on 4 vCPUs (Intel Xeon).", "phonopy, phonon density of states from given force constants (18 atoms): 6 s on 4 vCPUs (Intel Xeon).", "phonopy, phonon dispersion from given force constants (18 atoms): 2 s on 4 vCPUs (Intel Xeon).", "Together these used 156 vCPU-hours."]}}